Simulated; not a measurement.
{"series": "The residual resistivity of amorphous Cu–Al", "what_changes": "the share of Al", "about": "These values are gathered from the members' own records, and the series may have further members that aren't given here. A pair of members is compared in the methods that have both. The methods disagree on it if two put it in opposite orders, each by more than any stated margin, and it's otherwise too close to tell if one is within that margin. Signs are counted likewise. A percentage is null where the mean size is within the margin. Agreement between methods doesn't show that they're right.", "quantities": [{"quantity": "the residual resistivity, in µΩ·cm", "methods_and_checks": ["The Kubo–Greenwood formula on plane-wave DFT in VASP, with our own extrapolation from an added scattering rate η to none, in three glasses of about 140 atoms that a learned potential quenched, with their atoms at rest after relaxations by a learned potential and then PBEsol. The cells' scatter leaves a value unsure by several per cent or more, in all the methods alike, so close members' order is unsure. We haven't tested the size of the glass's cell, or the speed of its quench. This method missed its lab check on glasses. r²SCAN (or PBEsol, for one with moments) was off by a factor of 1.5 on average, where our limit for passing is 1.35, against the measured resistivities of 14 amorphous alloys of transition metals with Si, Al or N. It was too low for 12 of them, and sevenfold too low for the richest in Si. It also put two of Ti with Si in the wrong order, among three pairs that differ only in composition. All were of two elements, only one had N, and none had Cu, Ru, Rh, Ir, B, C, O or two transition metals."], "members": [{"member": "20.0 at.% Al", "note": "A glass began to crystallise in its first quench, and was cooled again faster. A glass has some crystalline order, by its bonds' orientations or its Bragg peaks.", "r²SCAN": 38.8, "PBEsol": 36.9, "LDA": 35.8}, {"member": "35.0 at.% Al", "note": "A glass has some crystalline order, by its bonds' orientations or its Bragg peaks.", "r²SCAN": 75.3, "PBEsol": 71.0, "LDA": 69.0}, {"member": "50.0 at.% Al", "r²SCAN": 73.6, "PBEsol": 66.9, "LDA": 64.5}, {"member": "60.0 at.% Al", "r²SCAN": 60.5, "PBEsol": 54.6, "LDA": 52.9}, {"member": "66.7 at.% Al", "r²SCAN": 38.5, "PBEsol": 34.9, "LDA": 34.1}, {"member": "80.0 at.% Al", "r²SCAN": 27.5, "PBEsol": 25.0, "LDA": 24.6}], "agreement": {"margin": 10.0, "all methods": {"on_each_member's_sign": {"agree": 6, "disagree": 0}, "on_each_pair's_order": {"agree": 12, "disagree": 0, "too_close_to_tell": 3}}, "PBEsol against r²SCAN": {"on_each_member's_sign": {"agree": 6, "disagree": 0}, "on_each_pair's_order": {"agree": 12, "disagree": 0, "too_close_to_tell": 3}, "mean_difference": -4.15, "mean_absolute_difference_as_percent_of_the_mean_size": 7.9, "mean_absolute_difference_in_changes_between_members_as_percent_of_their_mean_size": 9.5}, "LDA against r²SCAN": {"on_each_member's_sign": {"agree": 6, "disagree": 0}, "on_each_pair's_order": {"agree": 12, "disagree": 0, "too_close_to_tell": 3}, "mean_difference": -5.55, "mean_absolute_difference_as_percent_of_the_mean_size": 10.6, "mean_absolute_difference_in_changes_between_members_as_percent_of_their_mean_size": 12.8}}}]}